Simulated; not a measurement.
{"formula": "NbVPd2", "space_group": "P4/mmm", "property": "magnetic ordering temperature, exchange couplings and magnons", "method": {"name": "r²SCAN linear response, with a classical Monte Carlo", "program": "The DFT code and UppASD 6.0.2"}, "notes": ["The spins are turned slightly, with all the electrons free to relax, and the energy is mapped on E = −Σ J e·e over pairs of unit vectors, so a positive J favours parallel spins.", "The model leaves out anisotropy, which can hold a collinear order against a small gain.", "The Curie–Weiss temperature is much rougher than an ordering temperature, and can have the wrong sign where couplings compete.", "A coupling's neighbours are the number of such pairs that an atom of its first site has, on average."], "caution": "Some of these results are doubtful; see the notes after them.", "values": {"neel_temperature_K": null, "mean_field_temperature_K": null, "curie_weiss_temperature_K": -1060, "model_keeps_the_order": false, "magnon_bandwidth_meV": null, "mean_spins_with_what_they_induce_μB": {"V": 1.8}, "chief_couplings": [{"pair": "V–V", "distance_Å": 2.78, "neighbours": 2, "spins": "opposed", "J_meV": -54.2}, {"pair": "V–V", "distance_Å": 2.78, "neighbours": 2, "spins": "parallel", "J_meV": -24.2}, {"pair": "V–V", "distance_Å": 3.93, "neighbours": 4, "spins": "opposed", "J_meV": -23.5}, {"pair": "V–V", "distance_Å": 5.55, "neighbours": 2, "spins": "parallel", "J_meV": -8.1}, {"pair": "V–V", "distance_Å": 5.55, "neighbours": 2, "spins": "parallel", "J_meV": 1.9}, {"pair": "V–V", "distance_Å": 6.21, "neighbours": 4, "spins": "opposed", "J_meV": 1.8}, {"pair": "V–V", "distance_Å": 6.21, "neighbours": 4, "spins": "parallel", "J_meV": -1.1}, {"pair": "V–V", "distance_Å": 9.68, "neighbours": 4, "spins": "opposed", "J_meV": 1.2}, {"pair": "V–V", "distance_Å": 9.68, "neighbours": 4, "spins": "opposed", "J_meV": 0.8}]}, "structure": {"cell": {"a": 2.776, "c": 7.931}, "sites": [["Nb", "1a", 0, 0, 0], ["V", "1b", 0, 0, 0.5], ["Pd", "2h", 0.5, 0.5, 0.2616]], "relaxed_in": "r²SCAN", "starting_structure": "a calculated one from the Alexandria database"}, "ground_state": {"method": "r²SCAN", "program": "dft", "energy_above_hull_meV_per_atom": 83, "magnetic_order": "antiferromagnetic"}, "notes_on_the_results": {"notes": ["In this calculation it is a metal.", "All of one atom's couplings add up to: V +131 meV. In such a sum each counts as positive where it favours this order. The model fades them out between 12 and 24 Å, and each sum is of the faded ones, though the chief couplings are given whole. Pairs that the crystal's symmetry relates have different couplings in this order, which no Heisenberg model on a rigid lattice would give. One cause may be that the order strains the cell, so that the pairs' lengths differ from those listed by up to 0.02 Å. The couplings are therefore averaged, and then add up to: V +88.2 meV. In the model, parallel spins lie 181 meV per spin above this order, with the structure held.", "Cooled in UppASD, the model ends in a spiral or canted state, 1.9 meV per spin below this order. That gain is 4.1% of the cooled state's energy. In that state the V–V pairs at 2.78 Å that are parallel in this order have a mean cosine of +0.79, and the V–V pairs at 3.93 Å that are opposed in this order have a mean cosine of −0.79. That is for the averaged couplings. With those that were calculated, a small turn lowers this order's energy markedly, so a canted state or another order may lie lower.", "In a classical Monte Carlo (UppASD) the cooled state orders at 112 K, against 355 K in mean field. Since that state isn't the collinear order that was calculated, neither of its temperatures is given as a value. Couplings from small turns may not hold so far from the calculated order, so they suggest only that turning some spins would lower it.", "The response is on a k-mesh of 900 points, with a smearing of 0.1 eV.", "A metal's distant couplings converge slowly. In our test on 142 metals of up to 16 atoms, by the force theorem, a k-mesh 1.5 times as fine, with the couplings faded out by 36 Å, changed the mean-field temperature by a median 1%. It changed those stiffnesses and magnon speeds that we would give as values by a median 3%, and one in ten by over 14%, and it reversed the order's stability against small turns in 9 of the metals.", "The remaining notes are on the crystal's structure and ground state.", "Only some starts reach its moments, and DFT often gives such a metal moments that the real one lacks, so this one's may not be real.", "In its magnetic order, a distortion strains the crystal by up to 0.4%, which is averaged out in the structure that is given."]}, "run_times": {"this_property": ["r²SCAN single point (8 atoms, 120 k-points, spin-polarised, light settings): 16 s on 4 vCPUs (Intel Xeon).", "r²SCAN single point with exchange couplings (8 atoms, 900 k-points, spin-polarised): 8.3 min on 8 vCPUs (Intel Xeon).", "UppASD, classical Heisenberg Monte Carlo temperature scan with the model's ground state (2 spins and 950 couplings per cell, supercells of some thousands of spins): 12 min on 2 vCPUs (AMD EPYC).", "Together these used 92 vCPU-minutes."]}}